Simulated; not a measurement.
{"formula": "YPdCu4", "space_group": "F-43m", "property": "plasma frequency and Fermi velocity", "method": {"name": "r²SCAN", "program": "The DFT code and BoltzTraP2 26.3.1", "known_error": "In our tests on 28 metals, its plasma frequencies missed the measured ones by 13% in the median and were mostly too high, most of all in the magnets Fe and FeSn, at 1.7 and 2.6 times the measured."}, "notes": ["BoltzTraP2 interpolated the bands from 3654 irreducible k-points. The sums over the Fermi surface are at 300 K, without spin–orbit coupling. The plasma frequency is Drude's, unscreened. All electrons are taken to have one mean free path λ, which isn't calculated. Correlations that make electrons heavier are left out."], "caution": "The crystal's structure or ground state is in some doubt; see the notes after the results.", "values": {"plasma_frequency_eV": 4.74, "rms_fermi_velocity_1e5_m_per_s": 4.22, "resistivity_times_mean_free_path_1e-16_ohm_m2": 11.3}, "structure": {"cell": {"a": 7.014}, "sites": [["Y", "4a", 0, 0, 0], ["Pd", "4c", 0.25, 0.25, 0.25], ["Cu", "16e", 0.6239, 0.6239, 0.6239]], "relaxed_in": "r²SCAN", "starting_structure": "a calculated one, made by putting other elements into a structure from the Materials Project or the Crystallography Open Database and relaxing it with the learned potential PET-OMat"}, "ground_state": {"method": "r²SCAN", "program": "dft", "energy_above_hull_meV_per_atom": 0, "magnetic_order": "none"}, "notes_on_the_results": {"notes": ["On their own k-mesh, these sums have 0.69 states per eV and atom at the Fermi level.", "The remaining notes are on the crystal's structure and ground state.", "Learned potentials relaxed some other structures of this formula and put them higher, and DFT didn't calculate them, so one may still be lower."]}, "run_times": {"this_property": ["r²SCAN single point with band energies, 8 runs (6 atoms, 8×8×8 k-mesh): from 11 s (bands at 45 k-points) to 32 s (bands at 320 k-points) on 4 vCPUs (AMD EPYC), summing to 3.0 min.", "r²SCAN single point with band energies, 5 runs (6 atoms, 8×8×8 k-mesh): from 12 s (bands at 511 k-points) to 22 s (bands at 1,218 k-points) on 16 vCPUs (AMD EPYC), summing to 90 s.", "BoltzTraP2, band interpolation and Boltzmann transport, 5 runs (6 atoms, 4 bands): from 11 s (45 irreducible k-points) to 38 s (1,330 irreducible k-points) on 4 vCPUs (AMD EPYC), summing to 95 s.", "BoltzTraP2, band interpolation and Boltzmann transport (6 atoms, 4 bands, 3,654 irreducible k-points): 2.1 min on 32 vCPUs (Intel Xeon).", "Together these used 1.8 vCPU-hours."]}}